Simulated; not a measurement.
{"material": "amorphous Nb₀.₉Al₀.₁O₂.₄ on 4H-SiC", "family": "amorphous insulators on GaN and silicon carbide", "design": {"channel": "4H-SiC", "host": "Nb", "guest": "Al", "share": 0.1, "nitrogen": 0}, "what": "one periodic stack of amorphous Nb₀.₉Al₀.₁O₂.₄ and 4H-SiC(0001), with two interfaces", "formula": "Al3Nb25C120H24O79Si120", "method": "Quenched from the melt with the learned potential PET-MAD, and partly relaxed in r²SCAN with the channel's inner planes held. The barriers use this stack's line-up, HSE06 edges for the channel, and dielectric-dependent PBE0 edges for the vibrating glass. The channel is two mirrored halves, whose backs are capped with hydrogen and face each other across a gap.", "check_against_measurements": {"summary": "Barriers for holes were compared with 18 photoemission values from three groups, mostly of simple oxides on GaN. A change of insulator within one group's values was 0.63 eV off, against 1.03 eV for predicting no change, but among the metal oxides alone it was hardly better than predicting no change. Barriers for electrons failed the same check (1.6 eV off, no better than no change), and oxynitrides, the interface's own dipole and the other properties are unchecked.", "properties": {"barrier for holes": {"bar": "missed, with an error in a change of 0.63 eV, where 0.5 was allowed and predicting no change gives 1.03", "least_change_taken_as_resolved": "0.65 eV"}}, "failed": {"barrier for electrons": "an error in a change of 1.63 eV, against a bar of 0.50 and 1.60 for predicting no change"}}, "known_limit": "Against 12 measured cases on GaN and SiC, ten of this method's conduction edges were within about 0.8 eV, as often high as low. MgO's was about 3 eV too low, and that of an oxide of Al and Ti 1.5 eV too high. So a change in the barrier for electrons between insulators was no better than predicting none.", "caveats": ["By our own rule, a cell is partly crystallised if its cations' strongest Bragg peak is over half a perfect crystal's. Glassy ones have 0.15 to 0.4 of it, and some lie between.", "The hybrid's gaps of these glasses can miss those of real films by about 2 eV either way. Silica's is 9.9 eV against a measured 8.9 (Afanas'ev and Stesmans, 2000), and MgO's barriers on GaN are 2.3 eV for holes and 0.1 for electrons, against a measured 1.2 and 2.8 (Supardan and colleagues, 2019)."], "quench_ps": 13.8, "partly_crystallised": false, "strongest_bragg_peak_of_the_cations": 0.462, "barriers_ev": {"electrons": 0.031, "holes": 2.187}, "r2scan_gap_at_one_k_point_ev": 1.823, "largest_force_left_ev_angstrom": 0.073, "structure_from_learned_potential": {"lattice_angstrom": [[9.228, 5.328, 0.0], [-9.228, 5.328, 0.0], [0.0, 0.0, 49.774]], "sites_fractional": [["Si", 0.9982, 0.4984, 0.5504], ["Si", 0.1677, 0.8384, 0.5502], ["Si", 0.9952, 0.9981, 0.5509], ["Si", 0.1626, 0.3339, 0.5515], ["Si", 0.3346, 0.6679, 0.5507], ["Si", 0.3351, 0.1682, 0.5501], ["Si", 0.4992, 0.4971, 0.5512], ["Si", 0.6643, 0.8353, 0.5509], ["Si", 0.4972, 0.9988, 0.5511], ["Si", 0.6662, 0.3356, 0.5507], ["Si", 0.8341, 0.6663, 0.5503], ["Si", 0.8338, 0.1676, 0.5511], ["C", 0.1662, 0.6678, 0.539], ["C", 0.3343, 0.002, 0.5374], ["C", 0.1652, 0.1667, 0.5393], ["C", 0.3324, 0.4994, 0.5389], ["C", 0.4993, 0.8342, 0.5377], ["C", 0.4999, 0.3336, 0.5373], ["C", 0.6657, 0.6677, 0.5391], ["C", 0.8307, 1.0, 0.5379], ["C", 0.6655, 0.1666, 0.5391], ["C", 0.8332, 0.4999, 0.5375], ["C", 0.9994, 0.8341, 0.5379], ["C", 0.9985, 0.3334, 0.5375], ["Si", 0.1665, 0.6668, 0.5004], ["Si", 0.3338, 0.0005, 0.4998], ["Si", 0.1662, 0.1667, 0.5006], ["Si", 0.3331, 0.4997, 0.5005], ["Si", 0.5001, 0.8337, 0.5], ["Si", 0.5, 0.3333, 0.4999], ["Si", 0.6663, 0.6669, 0.5005], ["Si", 0.8326, 0.9999, 0.5001], ["Si", 0.6664, 0.1666, 0.5006], ["Si", 0.8333, 0.4997, 0.4999], ["Si", 0.9999, 0.8335, 0.5], ["Si", 0.9996, 0.3332, 0.5], ["C", 0.1667, 0.5, 0.4875], ["C", 0.3333, 0.8333, 0.4875], ["C", 0.1667, 1.0, 0.4875], ["C", 0.3333, 0.3333, 0.4875], ["C", 0.5, 0.6667, 0.4875], ["C", 0.5, 0.1667, 0.4875], ["C", 0.6667, 0.5, 0.4875], ["C", 0.8333, 0.8333, 0.4875], ["C", 0.6667, 1.0, 0.4875], ["C", 0.8333, 0.3333, 0.4875], ["C", 0.0, 0.6667, 0.4875], ["C", 0.0, 0.1667, 0.4875], ["Si", 0.1667, 0.5, 0.4494], ["Si", 0.3333, 0.8333, 0.4494], ["Si", 0.1667, 1.0, 0.4494], ["Si", 0.3333, 0.3333, 0.4494], ["Si", 0.5, 0.6667, 0.4494], ["Si", 0.5, 0.1667, 0.4494], ["Si", 0.6667, 0.5, 0.4494], ["Si", 0.8333, 0.8333, 0.4494], ["Si", 0.6667, 1.0, 0.4494], ["Si", 0.8333, 0.3333, 0.4494], ["Si", 0.0, 0.6667, 0.4494], ["Si", 0.0, 0.1667, 0.4494], ["C", 0.1667, 0.6667, 0.4367], ["C", 0.3333, 0.0, 0.4367], ["C", 0.1667, 0.1667, 0.4367], ["C", 0.3333, 0.5, 0.4367], ["C", 0.5, 0.8333, 0.4367], ["C", 0.5, 0.3333, 0.4367], ["C", 0.6667, 0.6667, 0.4367], ["C", 0.8333, 0.0, 0.4367], ["C", 0.6667, 0.1667, 0.4367], ["C", 0.8333, 0.5, 0.4367], ["C", 0.0, 0.8333, 0.4367], ["C", 0.0, 0.3333, 0.4367], ["Si", 0.1667, 0.6667, 0.3988], ["Si", 0.3333, 0.0, 0.3988], ["Si", 0.1667, 0.1667, 0.3988], ["Si", 0.3333, 0.5, 0.3988], ["Si", 0.5, 0.8333, 0.3988], ["Si", 0.5, 0.3333, 0.3988], ["Si", 0.6667, 0.6667, 0.3988], ["Si", 0.8333, 0.0, 0.3988], ["Si", 0.6667, 0.1667, 0.3988], ["Si", 0.8333, 0.5, 0.3988], ["Si", 0.0, 0.8333, 0.3988], ["Si", 0.0, 0.3333, 0.3988], ["C", 1.0, 0.5, 0.3863], ["C", 0.1667, 0.8333, 0.3863], ["C", 0.0, 0.0, 0.3863], ["C", 0.1667, 0.3333, 0.3863], ["C", 0.3333, 0.6667, 0.3863], ["C", 0.3333, 0.1667, 0.3863], ["C", 0.5, 0.5, 0.3863], ["C", 0.6667, 0.8333, 0.3863], ["C", 0.5, 1.0, 0.3863], ["C", 0.6667, 0.3333, 0.3863], ["C", 0.8333, 0.6667, 0.3863], ["C", 0.8333, 0.1667, 0.3863], ["Si", 1.0, 0.5, 0.3482], ["Si", 0.1667, 0.8333, 0.3482], ["Si", 0.0, 0.0, 0.3482], ["Si", 0.1667, 0.3333, 0.3482], ["Si", 0.3333, 0.6667, 0.3482], ["Si", 0.3333, 0.1667, 0.3482], ["Si", 0.5, 0.5, 0.3482], ["Si", 0.6667, 0.8333, 0.3482], ["Si", 0.5, 1.0, 0.3482], ["Si", 0.6667, 0.3333, 0.3482], ["Si", 0.8333, 0.6667, 0.3482], ["Si", 0.8333, 0.1667, 0.3482], ["C", 0.1667, 0.6667, 0.3356], ["C", 0.3333, 0.0, 0.3356], ["C", 0.1667, 0.1667, 0.3356], ["C", 0.3333, 0.5, 0.3356], ["C", 0.5, 0.8333, 0.3356], ["C", 0.5, 0.3333, 0.3356], ["C", 0.6667, 0.6667, 0.3356], ["C", 0.8333, 0.0, 0.3356], ["C", 0.6667, 0.1667, 0.3356], ["C", 0.8333, 0.5, 0.3356], ["C", 0.0, 0.8333, 0.3356], ["C", 0.0, 0.3333, 0.3356], ["H", 0.1667, 0.6667, 0.3141], ["H", 0.3333, 0.0, 0.3141], ["H", 0.1667, 0.1667, 0.3141], ["H", 0.3333, 0.5, 0.3141], ["H", 0.5, 0.8333, 0.3141], ["H", 0.5, 0.3333, 0.3141], ["H", 0.6667, 0.6667, 0.3141], ["H", 0.8333, 0.0, 0.3141], ["H", 0.6667, 0.1667, 0.3141], ["H", 0.8333, 0.5, 0.3141], ["H", 0.0, 0.8333, 0.3141], ["H", 0.0, 0.3333, 0.3141], ["Si", 0.0054, 0.504, 0.9994], ["Si", 0.172, 0.8394, 0.0003], ["Si", 0.0025, 0.0026, 0.0003], ["Si", 0.1703, 0.3396, 0.9994], ["Si", 0.3364, 0.6736, 0.9998], ["Si", 0.3348, 0.1715, 0.0005], ["Si", 0.5019, 0.5033, 0.0003], ["Si", 0.672, 0.8391, 0.9999], ["Si", 0.504, 0.0053, 0.0006], ["Si", 0.6707, 0.3407, 0.9997], ["Si", 0.8358, 0.67, 0.0001], ["Si", 0.8326, 0.1686, 0.9996], ["C", 0.1691, 0.6711, 0.0128], ["C", 0.3371, 0.0057, 0.013], ["C", 0.1678, 0.1711, 0.0125], ["C", 0.3359, 0.5054, 0.0125], ["C", 0.5043, 0.8378, 0.0126], ["C", 0.5024, 0.3368, 0.0127], ["C", 0.669, 0.6703, 0.0124], ["C", 0.8369, 0.0042, 0.0128], ["C", 0.6688, 0.1726, 0.0125], ["C", 0.8382, 0.5047, 0.0122], ["C", 0.0027, 0.8359, 0.0126], ["C", 0.0016, 0.3354, 0.0118], ["Si", 0.1668, 0.6673, 0.0505], ["Si", 0.3341, 0.0011, 0.0507], ["Si", 0.1665, 0.1675, 0.0505], ["Si", 0.3337, 0.501, 0.0504], ["Si", 0.5007, 0.8337, 0.0505], ["Si", 0.5004, 0.3336, 0.0506], ["Si", 0.6669, 0.6673, 0.0505], ["Si", 0.834, 0.0008, 0.0506], ["Si", 0.6669, 0.1679, 0.0505], ["Si", 0.8344, 0.5009, 0.0504], ["Si", 0.0003, 0.8334, 0.0505], ["Si", 0.0003, 0.3335, 0.0501], ["C", 0.1667, 0.5, 0.0631], ["C", 0.3333, 0.8333, 0.0631], ["C", 0.1667, 1.0, 0.0631], ["C", 0.3333, 0.3333, 0.0631], ["C", 0.5, 0.6667, 0.0631], ["C", 0.5, 0.1667, 0.0631], ["C", 0.6667, 0.5, 0.0631], ["C", 0.8333, 0.8333, 0.0631], ["C", 0.6667, 1.0, 0.0631], ["C", 0.8333, 0.3333, 0.0631], ["C", 0.0, 0.6667, 0.0631], ["C", 0.0, 0.1667, 0.0631], ["Si", 0.1667, 0.5, 0.1012], ["Si", 0.3333, 0.8333, 0.1012], ["Si", 0.1667, 1.0, 0.1012], ["Si", 0.3333, 0.3333, 0.1012], ["Si", 0.5, 0.6667, 0.1012], ["Si", 0.5, 0.1667, 0.1012], ["Si", 0.6667, 0.5, 0.1012], ["Si", 0.8333, 0.8333, 0.1012], ["Si", 0.6667, 1.0, 0.1012], ["Si", 0.8333, 0.3333, 0.1012], ["Si", 0.0, 0.6667, 0.1012], ["Si", 0.0, 0.1667, 0.1012], ["C", 0.1667, 0.6667, 0.1138], ["C", 0.3333, 0.0, 0.1138], ["C", 0.1667, 0.1667, 0.1138], ["C", 0.3333, 0.5, 0.1138], ["C", 0.5, 0.8333, 0.1138], ["C", 0.5, 0.3333, 0.1138], ["C", 0.6667, 0.6667, 0.1138], ["C", 0.8333, 0.0, 0.1138], ["C", 0.6667, 0.1667, 0.1138], ["C", 0.8333, 0.5, 0.1138], ["C", 0.0, 0.8333, 0.1138], ["C", 0.0, 0.3333, 0.1138], ["Si", 0.1667, 0.6667, 0.1518], ["Si", 0.3333, 0.0, 0.1518], ["Si", 0.1667, 0.1667, 0.1518], ["Si", 0.3333, 0.5, 0.1518], ["Si", 0.5, 0.8333, 0.1518], ["Si", 0.5, 0.3333, 0.1518], ["Si", 0.6667, 0.6667, 0.1518], ["Si", 0.8333, 0.0, 0.1518], ["Si", 0.6667, 0.1667, 0.1518], ["Si", 0.8333, 0.5, 0.1518], ["Si", 0.0, 0.8333, 0.1518], ["Si", 0.0, 0.3333, 0.1518], ["C", 1.0, 0.5, 0.1643], ["C", 0.1667, 0.8333, 0.1643], ["C", 0.0, 0.0, 0.1643], ["C", 0.1667, 0.3333, 0.1643], ["C", 0.3333, 0.6667, 0.1643], ["C", 0.3333, 0.1667, 0.1643], ["C", 0.5, 0.5, 0.1643], ["C", 0.6667, 0.8333, 0.1643], ["C", 0.5, 1.0, 0.1643], ["C", 0.6667, 0.3333, 0.1643], ["C", 0.8333, 0.6667, 0.1643], ["C", 0.8333, 0.1667, 0.1643], ["Si", 1.0, 0.5, 0.2023], ["Si", 0.1667, 0.8333, 0.2023], ["Si", 0.0, 0.0, 0.2023], ["Si", 0.1667, 0.3333, 0.2023], ["Si", 0.3333, 0.6667, 0.2023], ["Si", 0.3333, 0.1667, 0.2023], ["Si", 0.5, 0.5, 0.2023], ["Si", 0.6667, 0.8333, 0.2023], ["Si", 0.5, 1.0, 0.2023], ["Si", 0.6667, 0.3333, 0.2023], ["Si", 0.8333, 0.6667, 0.2023], ["Si", 0.8333, 0.1667, 0.2023], ["C", 0.1667, 0.6667, 0.215], ["C", 0.3333, 0.0, 0.215], ["C", 0.1667, 0.1667, 0.215], ["C", 0.3333, 0.5, 0.215], ["C", 0.5, 0.8333, 0.215], ["C", 0.5, 0.3333, 0.215], ["C", 0.6667, 0.6667, 0.215], ["C", 0.8333, 0.0, 0.215], ["C", 0.6667, 0.1667, 0.215], ["C", 0.8333, 0.5, 0.215], ["C", 0.0, 0.8333, 0.215], ["C", 0.0, 0.3333, 0.215], ["H", 0.1667, 0.6667, 0.2365], ["H", 0.3333, 0.0, 0.2365], ["H", 0.1667, 0.1667, 0.2365], ["H", 0.3333, 0.5, 0.2365], ["H", 0.5, 0.8333, 0.2365], ["H", 0.5, 0.3333, 0.2365], ["H", 0.6667, 0.6667, 0.2365], ["H", 0.8333, 0.0, 0.2365], ["H", 0.6667, 0.1667, 0.2365], ["H", 0.8333, 0.5, 0.2365], ["H", 0.0, 0.8333, 0.2365], ["H", 0.0, 0.3333, 0.2365], ["Nb", 0.2752, 0.7746, 0.6862], ["O", 0.6566, 0.8457, 0.5847], ["O", 0.9287, 0.6429, 0.7535], ["O", 0.3519, 0.1705, 0.5833], ["O", 0.5901, 0.3434, 0.6843], ["Nb", 0.996, 0.3115, 0.6109], ["O", 0.8447, 0.3649, 0.8654], ["O", 0.1949, 0.8606, 0.9677], ["O", 0.8259, 0.671, 0.9668], ["Nb", 0.8333, 0.9577, 0.6116], ["O", 0.7046, 0.6764, 0.9243], ["O", 0.4735, 0.1673, 0.6254], ["O", 0.6934, 0.4636, 0.6317], ["O", 0.7291, 0.1756, 0.6716], ["Nb", 0.8259, 0.8518, 0.7054], ["O", 0.2118, 0.7065, 0.9256], ["O", 0.9716, 0.9996, 0.6796], ["O", 0.034, 0.4468, 0.9085], ["O", 0.9002, 0.4789, 0.684], ["O", 0.1487, 0.4099, 0.6364], ["O", 0.305, 0.9267, 0.8228], ["O", 0.0261, 0.8893, 0.7757], ["O", 0.6664, 0.3494, 0.5834], ["Nb", 0.4785, 0.8185, 0.6103], ["O", 0.8417, 0.8341, 0.6322], ["O", 0.8093, 0.1547, 0.9673], ["O", 0.0102, 0.8748, 0.9228], ["O", 0.418, 0.3152, 0.7321], ["O", 0.5088, 0.8761, 0.9265], ["Nb", 0.6492, 0.2018, 0.8778], ["Nb", 0.3323, 0.4952, 0.6521], ["Nb", 0.3446, 0.3604, 0.9402], ["O", 0.1882, 0.3604, 0.9664], ["Nb", 0.1025, 0.8127, 0.7438], ["O", 0.8355, 0.516, 0.9143], ["Nb", 0.8381, 0.8479, 0.9399], ["O", 0.5209, 0.0077, 0.8654], ["O", 0.143, 0.3356, 0.584], ["Al", 0.6415, 0.9906, 0.6687], ["O", 0.3478, 0.8627, 0.6277], ["Al", 0.3517, 0.8499, 0.9462], ["O", 0.353, 0.683, 0.5835], ["Al", 0.4303, 0.3212, 0.6968], ["O", 0.2138, 0.1845, 0.9229], ["O", 0.4589, 0.6688, 0.6334], ["Nb", 0.1889, 0.0121, 0.9395], ["O", 0.9499, 0.1405, 0.6293], ["Nb", 0.8031, 0.6994, 0.7712], ["O", 0.7701, 0.684, 0.6927], ["Nb", 0.751, 0.3586, 0.6659], ["Nb", 0.674, 0.0307, 0.9386], ["O", 0.892, 0.6622, 0.8672], ["O", 0.2388, 0.9807, 0.8748], ["O", 0.2179, 0.7552, 0.7226], ["O", 0.1549, 0.6798, 0.8686], ["Nb", 0.2082, 0.9886, 0.797], ["Nb", 0.8779, 0.5477, 0.6096], ["O", 0.0208, 0.5042, 0.9667], ["Nb", 0.9638, 0.5419, 0.8827], ["O", 0.7702, 0.8016, 0.7454], ["O", 0.8451, 0.169, 0.5839], ["Nb", 0.9272, 0.7515, 0.8319], ["Nb", 0.1561, 0.5278, 0.9379], ["O", 0.3215, 0.1874, 0.7907], ["O", 0.3399, 0.4588, 0.7718], ["O", 0.1439, 0.8303, 0.6736], ["O", 0.6821, 0.3667, 0.967], ["O", 0.5012, 0.4926, 0.9674], ["O", 0.0717, 0.9466, 0.8275], ["O", 0.321, 0.1769, 0.9675], ["O", 0.3085, 0.4906, 0.9231], ["O", 0.6353, 0.5135, 0.7727], ["O", 0.5043, 0.9971, 0.9677], ["O", 0.6962, 0.904, 0.692], ["O", 0.871, 0.3695, 0.6279], ["O", 0.005, 0.9878, 0.9673], ["O", 0.3794, 0.4436, 0.6841], ["O", 0.0481, 0.9047, 0.7198], ["O", 0.5174, 0.3825, 0.9237], ["O", 0.5, 0.4777, 0.5837], ["Nb", 0.5196, 0.3511, 0.6102], ["O", 0.6838, 0.1745, 0.9144], ["O", 0.1823, 0.8668, 0.5827], ["Nb", 0.3072, 0.8858, 0.8598], ["O", 0.2603, 0.6091, 0.6737], ["O", 0.8447, 0.6599, 0.5828], ["O", 0.7788, 0.7384, 0.8084], ["O", 0.65, 0.9499, 0.6326], ["Nb", 0.3091, 0.0011, 0.6095], ["Nb", 0.1357, 0.0006, 0.6693], ["O", 0.2685, 0.9185, 0.7673], ["O", 0.4806, 0.9822, 0.5842], ["O", 0.6933, 0.8553, 0.967], ["Nb", 0.6995, 0.5019, 0.9389], ["O", 0.3294, 0.687, 0.9672], ["O", 0.9913, 0.66, 0.8129], ["O", 0.8111, 0.9879, 0.922], ["O", 0.971, 0.9843, 0.5833], ["O", 0.3917, 0.376, 0.6326], ["O", 0.9905, 0.4874, 0.5837], ["Nb", 0.4306, 0.3667, 0.7676], ["O", 0.5475, 0.2824, 0.8767], ["O", 0.3322, 0.9901, 0.9266], ["O", 0.2883, 0.1492, 0.6857], ["O", 0.0108, 0.6761, 0.6291], ["O", 0.1772, 0.0218, 0.6318], ["O", 0.4591, 0.9197, 0.6804]]}, "structure_after_r2scan": {"lattice_angstrom": [[9.228, 5.328, 0.0], [-9.228, 5.328, 0.0], [0.0, 0.0, 49.774]], "sites_fractional": [["Si", 0.9979, 0.4957, 0.5503], ["Si", 0.1677, 0.8359, 0.5499], ["Si", 0.9949, 0.9953, 0.5507], ["Si", 0.1624, 0.3317, 0.5513], ["Si", 0.3343, 0.6649, 0.5503], ["Si", 0.3354, 0.1654, 0.55], ["Si", 0.499, 0.4941, 0.5509], ["Si", 0.6642, 0.832, 0.5507], ["Si", 0.4971, 0.9954, 0.5511], ["Si", 0.6664, 0.3331, 0.5502], ["Si", 0.8344, 0.6636, 0.5501], ["Si", 0.8331, 0.1648, 0.5507], ["C", 0.166, 0.6655, 0.539], ["C", 0.3345, 0.9996, 0.5373], ["C", 0.1653, 0.1646, 0.5394], ["C", 0.3323, 0.4968, 0.5388], ["C", 0.4994, 0.8316, 0.5377], ["C", 0.4996, 0.331, 0.5371], ["C", 0.6659, 0.6651, 0.5391], ["C", 0.8304, 0.9976, 0.5378], ["C", 0.6651, 0.1639, 0.539], ["C", 0.8335, 0.4978, 0.5373], ["C", 0.9994, 0.8319, 0.5378], ["C", 0.9983, 0.3311, 0.5375], ["Si", 0.1664, 0.6663, 0.5004], ["Si", 0.3339, 0.0002, 0.4998], ["Si", 0.1663, 0.1663, 0.5006], ["Si", 0.333, 0.4991, 0.5004], ["Si", 0.5001, 0.8333, 0.5], ["Si", 0.4999, 0.3328, 0.4998], ["Si", 0.6664, 0.6664, 0.5004], ["Si", 0.8325, 0.9994, 0.5001], ["Si", 0.6662, 0.166, 0.5005], ["Si", 0.8334, 0.4994, 0.4998], ["Si", 0.9999, 0.8331, 0.5], ["Si", 0.9995, 0.3328, 0.4999], ["C", 0.1667, 0.5, 0.4875], ["C", 0.3333, 0.8333, 0.4875], ["C", 0.1667, 1.0, 0.4875], ["C", 0.3333, 0.3333, 0.4875], ["C", 0.5, 0.6667, 0.4875], ["C", 0.5, 0.1667, 0.4875], ["C", 0.6667, 0.5, 0.4875], ["C", 0.8333, 0.8333, 0.4875], ["C", 0.6667, 1.0, 0.4875], ["C", 0.8333, 0.3333, 0.4875], ["C", 0.0, 0.6667, 0.4875], ["C", 0.0, 0.1667, 0.4875], ["Si", 0.1667, 0.5, 0.4494], ["Si", 0.3333, 0.8333, 0.4494], ["Si", 0.1667, 1.0, 0.4494], ["Si", 0.3333, 0.3333, 0.4494], ["Si", 0.5, 0.6667, 0.4494], ["Si", 0.5, 0.1667, 0.4494], ["Si", 0.6667, 0.5, 0.4494], ["Si", 0.8333, 0.8333, 0.4494], ["Si", 0.6667, 1.0, 0.4494], ["Si", 0.8333, 0.3333, 0.4494], ["Si", 0.0, 0.6667, 0.4494], ["Si", 0.0, 0.1667, 0.4494], ["C", 0.1667, 0.6667, 0.4367], ["C", 0.3333, 0.0, 0.4367], ["C", 0.1667, 0.1667, 0.4367], ["C", 0.3333, 0.5, 0.4367], ["C", 0.5, 0.8333, 0.4367], ["C", 0.5, 0.3333, 0.4367], ["C", 0.6667, 0.6667, 0.4367], ["C", 0.8333, 0.0, 0.4367], ["C", 0.6667, 0.1667, 0.4367], ["C", 0.8333, 0.5, 0.4367], ["C", 0.0, 0.8333, 0.4367], ["C", 0.0, 0.3333, 0.4367], ["Si", 0.1667, 0.6667, 0.3988], ["Si", 0.3333, 0.0, 0.3988], ["Si", 0.1667, 0.1667, 0.3988], ["Si", 0.3333, 0.5, 0.3988], ["Si", 0.5, 0.8333, 0.3988], ["Si", 0.5, 0.3333, 0.3988], ["Si", 0.6667, 0.6667, 0.3988], ["Si", 0.8333, 0.0, 0.3988], ["Si", 0.6667, 0.1667, 0.3988], ["Si", 0.8333, 0.5, 0.3988], ["Si", 0.0, 0.8333, 0.3988], ["Si", 0.0, 0.3333, 0.3988], ["C", 1.0, 0.5, 0.3863], ["C", 0.1667, 0.8333, 0.3863], ["C", 0.0, 0.0, 0.3863], ["C", 0.1667, 0.3333, 0.3863], ["C", 0.3333, 0.6667, 0.3863], ["C", 0.3333, 0.1667, 0.3863], ["C", 0.5, 0.5, 0.3863], ["C", 0.6667, 0.8333, 0.3863], ["C", 0.5, 1.0, 0.3863], ["C", 0.6667, 0.3333, 0.3863], ["C", 0.8333, 0.6667, 0.3863], ["C", 0.8333, 0.1667, 0.3863], ["Si", 1.0, 0.5, 0.3482], ["Si", 0.1667, 0.8333, 0.3482], ["Si", 0.0, 0.0, 0.3482], ["Si", 0.1667, 0.3333, 0.3482], ["Si", 0.3333, 0.6667, 0.3482], ["Si", 0.3333, 0.1667, 0.3482], ["Si", 0.5, 0.5, 0.3482], ["Si", 0.6667, 0.8333, 0.3482], ["Si", 0.5, 1.0, 0.3482], ["Si", 0.6667, 0.3333, 0.3482], ["Si", 0.8333, 0.6667, 0.3482], ["Si", 0.8333, 0.1667, 0.3482], ["C", 0.1667, 0.6667, 0.3356], ["C", 0.3333, 0.0, 0.3356], ["C", 0.1667, 0.1667, 0.3356], ["C", 0.3333, 0.5, 0.3356], ["C", 0.5, 0.8333, 0.3356], ["C", 0.5, 0.3333, 0.3356], ["C", 0.6667, 0.6667, 0.3356], ["C", 0.8333, 0.0, 0.3356], ["C", 0.6667, 0.1667, 0.3356], ["C", 0.8333, 0.5, 0.3356], ["C", 0.0, 0.8333, 0.3356], ["C", 0.0, 0.3333, 0.3356], ["H", 0.1667, 0.6667, 0.3141], ["H", 0.3333, 0.0, 0.3141], ["H", 0.1667, 0.1667, 0.3141], ["H", 0.3333, 0.5, 0.3141], ["H", 0.5, 0.8333, 0.3141], ["H", 0.5, 0.3333, 0.3141], ["H", 0.6667, 0.6667, 0.3141], ["H", 0.8333, 0.0, 0.3141], ["H", 0.6667, 0.1667, 0.3141], ["H", 0.8333, 0.5, 0.3141], ["H", 0.0, 0.8333, 0.3141], ["H", 0.0, 0.3333, 0.3141], ["Si", 0.0026, 0.5015, 0.9996], ["Si", 0.1695, 0.836, 0.0005], ["Si", 0.0002, 0.9996, 0.0002], ["Si", 0.1673, 0.3365, 0.9997], ["Si", 0.3334, 0.67, 0.9998], ["Si", 0.3322, 0.1685, 0.0004], ["Si", 0.4993, 0.5002, 0.0001], ["Si", 0.6697, 0.8363, 0.0002], ["Si", 0.5011, 0.0018, 0.0007], ["Si", 0.6678, 0.3372, 0.0], ["Si", 0.8329, 0.667, 0.0001], ["Si", 0.83, 0.1658, 0.9997], ["C", 0.167, 0.6685, 0.0128], ["C", 0.3348, 0.0031, 0.0128], ["C", 0.1656, 0.1684, 0.0124], ["C", 0.3339, 0.5027, 0.0123], ["C", 0.5019, 0.8347, 0.0125], ["C", 0.4998, 0.3341, 0.0126], ["C", 0.6663, 0.6674, 0.0123], ["C", 0.8352, 0.0019, 0.0128], ["C", 0.6662, 0.1697, 0.0125], ["C", 0.8358, 0.502, 0.0122], ["C", 0.0005, 0.8331, 0.0124], ["C", 0.9991, 0.333, 0.0118], ["Si", 0.1664, 0.6669, 0.0505], ["Si", 0.3338, 0.0007, 0.0507], ["Si", 0.166, 0.167, 0.0505], ["Si", 0.3335, 0.5007, 0.0504], ["Si", 0.5003, 0.8332, 0.0505], ["Si", 0.4998, 0.333, 0.0506], ["Si", 0.6663, 0.6667, 0.0505], ["Si", 0.8339, 0.0005, 0.0505], ["Si", 0.6664, 0.1673, 0.0505], ["Si", 0.8341, 0.5005, 0.0504], ["Si", 0.9999, 0.8328, 0.0505], ["Si", 0.9997, 0.3329, 0.0502], ["C", 0.1667, 0.5, 0.0631], ["C", 0.3333, 0.8333, 0.0631], ["C", 0.1667, 1.0, 0.0631], ["C", 0.3333, 0.3333, 0.0631], ["C", 0.5, 0.6667, 0.0631], ["C", 0.5, 0.1667, 0.0631], ["C", 0.6667, 0.5, 0.0631], ["C", 0.8333, 0.8333, 0.0631], ["C", 0.6667, 1.0, 0.0631], ["C", 0.8333, 0.3333, 0.0631], ["C", 0.0, 0.6667, 0.0631], ["C", 0.0, 0.1667, 0.0631], ["Si", 0.1667, 0.5, 0.1012], ["Si", 0.3333, 0.8333, 0.1012], ["Si", 0.1667, 1.0, 0.1012], ["Si", 0.3333, 0.3333, 0.1012], ["Si", 0.5, 0.6667, 0.1012], ["Si", 0.5, 0.1667, 0.1012], ["Si", 0.6667, 0.5, 0.1012], ["Si", 0.8333, 0.8333, 0.1012], ["Si", 0.6667, 1.0, 0.1012], ["Si", 0.8333, 0.3333, 0.1012], ["Si", 0.0, 0.6667, 0.1012], ["Si", 0.0, 0.1667, 0.1012], ["C", 0.1667, 0.6667, 0.1138], ["C", 0.3333, 0.0, 0.1138], ["C", 0.1667, 0.1667, 0.1138], ["C", 0.3333, 0.5, 0.1138], ["C", 0.5, 0.8333, 0.1138], ["C", 0.5, 0.3333, 0.1138], ["C", 0.6667, 0.6667, 0.1138], ["C", 0.8333, 0.0, 0.1138], ["C", 0.6667, 0.1667, 0.1138], ["C", 0.8333, 0.5, 0.1138], ["C", 0.0, 0.8333, 0.1138], ["C", 0.0, 0.3333, 0.1138], ["Si", 0.1667, 0.6667, 0.1518], ["Si", 0.3333, 0.0, 0.1518], ["Si", 0.1667, 0.1667, 0.1518], ["Si", 0.3333, 0.5, 0.1518], ["Si", 0.5, 0.8333, 0.1518], ["Si", 0.5, 0.3333, 0.1518], ["Si", 0.6667, 0.6667, 0.1518], ["Si", 0.8333, 0.0, 0.1518], ["Si", 0.6667, 0.1667, 0.1518], ["Si", 0.8333, 0.5, 0.1518], ["Si", 0.0, 0.8333, 0.1518], ["Si", 0.0, 0.3333, 0.1518], ["C", 1.0, 0.5, 0.1643], ["C", 0.1667, 0.8333, 0.1643], ["C", 0.0, 0.0, 0.1643], ["C", 0.1667, 0.3333, 0.1643], ["C", 0.3333, 0.6667, 0.1643], ["C", 0.3333, 0.1667, 0.1643], ["C", 0.5, 0.5, 0.1643], ["C", 0.6667, 0.8333, 0.1643], ["C", 0.5, 1.0, 0.1643], ["C", 0.6667, 0.3333, 0.1643], ["C", 0.8333, 0.6667, 0.1643], ["C", 0.8333, 0.1667, 0.1643], ["Si", 1.0, 0.5, 0.2023], ["Si", 0.1667, 0.8333, 0.2023], ["Si", 0.0, 0.0, 0.2023], ["Si", 0.1667, 0.3333, 0.2023], ["Si", 0.3333, 0.6667, 0.2023], ["Si", 0.3333, 0.1667, 0.2023], ["Si", 0.5, 0.5, 0.2023], ["Si", 0.6667, 0.8333, 0.2023], ["Si", 0.5, 1.0, 0.2023], ["Si", 0.6667, 0.3333, 0.2023], ["Si", 0.8333, 0.6667, 0.2023], ["Si", 0.8333, 0.1667, 0.2023], ["C", 0.1667, 0.6667, 0.215], ["C", 0.3333, 0.0, 0.215], ["C", 0.1667, 0.1667, 0.215], ["C", 0.3333, 0.5, 0.215], ["C", 0.5, 0.8333, 0.215], ["C", 0.5, 0.3333, 0.215], ["C", 0.6667, 0.6667, 0.215], ["C", 0.8333, 0.0, 0.215], ["C", 0.6667, 0.1667, 0.215], ["C", 0.8333, 0.5, 0.215], ["C", 0.0, 0.8333, 0.215], ["C", 0.0, 0.3333, 0.215], ["H", 0.1667, 0.6667, 0.2365], ["H", 0.3333, 0.0, 0.2365], ["H", 0.1667, 0.1667, 0.2365], ["H", 0.3333, 0.5, 0.2365], ["H", 0.5, 0.8333, 0.2365], ["H", 0.5, 0.3333, 0.2365], ["H", 0.6667, 0.6667, 0.2365], ["H", 0.8333, 0.0, 0.2365], ["H", 0.6667, 0.1667, 0.2365], ["H", 0.8333, 0.5, 0.2365], ["H", 0.0, 0.8333, 0.2365], ["H", 0.0, 0.3333, 0.2365], ["Nb", 0.2822, 0.7591, 0.6879], ["O", 0.6562, 0.8383, 0.5846], ["O", 0.9057, 0.5872, 0.752], ["O", 0.3544, 0.1656, 0.5833], ["O", 0.571, 0.3077, 0.6821], ["Nb", 0.9917, 0.302, 0.6101], ["O", 0.8097, 0.318, 0.8672], ["O", 0.1912, 0.854, 0.9675], ["O", 0.8199, 0.6652, 0.9668], ["Nb", 0.8337, 0.9468, 0.6116], ["O", 0.6955, 0.669, 0.9244], ["O", 0.4789, 0.1604, 0.6248], ["O", 0.6895, 0.4541, 0.6312], ["O", 0.7326, 0.159, 0.6703], ["Nb", 0.8068, 0.8079, 0.7049], ["O", 0.2087, 0.6968, 0.9246], ["O", 0.9576, 0.9567, 0.6796], ["O", 0.016, 0.4299, 0.91], ["O", 0.8822, 0.4598, 0.683], ["O", 0.1438, 0.3993, 0.6372], ["O", 0.2667, 0.875, 0.8248], ["O", 0.9995, 0.8389, 0.7745], ["O", 0.6675, 0.3457, 0.5829], ["Nb", 0.4776, 0.8003, 0.6106], ["O", 0.8503, 0.8238, 0.6311], ["O", 0.8055, 0.15, 0.9673], ["O", 0.0036, 0.8625, 0.9235], ["O", 0.4007, 0.2623, 0.7309], ["O", 0.5033, 0.8634, 0.9273], ["Nb", 0.6118, 0.1611, 0.8795], ["Nb", 0.3233, 0.4709, 0.6526], ["Nb", 0.3328, 0.349, 0.9404], ["O", 0.1817, 0.3533, 0.9665], ["Nb", 0.0752, 0.7585, 0.744], ["O", 0.815, 0.4985, 0.9147], ["Nb", 0.8324, 0.8397, 0.9403], ["O", 0.4784, 0.9663, 0.8683], ["O", 0.1415, 0.3321, 0.5839], ["Al", 0.6432, 0.9732, 0.6692], ["O", 0.3514, 0.8523, 0.6278], ["Al", 0.3458, 0.8398, 0.9464], ["O", 0.3522, 0.6753, 0.5832], ["Al", 0.4089, 0.2747, 0.6955], ["O", 0.2047, 0.1732, 0.9229], ["O", 0.4516, 0.6491, 0.6331], ["Nb", 0.1829, 0.002, 0.9398], ["O", 0.9489, 0.1315, 0.6286], ["Nb", 0.7735, 0.6345, 0.772], ["O", 0.7436, 0.6494, 0.688], ["Nb", 0.7387, 0.3353, 0.6644], ["Nb", 0.6671, 0.0188, 0.9398], ["O", 0.8406, 0.6008, 0.8637], ["O", 0.1927, 0.9383, 0.8749], ["O", 0.2137, 0.7302, 0.7235], ["O", 0.1112, 0.6375, 0.8686], ["Nb", 0.1756, 0.9333, 0.7971], ["Nb", 0.8753, 0.5414, 0.6093], ["O", 0.0163, 0.5021, 0.9667], ["Nb", 0.9249, 0.4994, 0.8831], ["O", 0.7443, 0.7294, 0.7442], ["O", 0.8434, 0.1651, 0.5837], ["Nb", 0.8672, 0.696, 0.8298], ["Nb", 0.1471, 0.5188, 0.9381], ["O", 0.289, 0.1311, 0.7893], ["O", 0.3124, 0.4027, 0.7686], ["O", 0.1409, 0.794, 0.6732], ["O", 0.6743, 0.3594, 0.9671], ["O", 0.4966, 0.487, 0.967], ["O", 0.027, 0.8806, 0.8266], ["O", 0.317, 0.1706, 0.9673], ["O", 0.2967, 0.4777, 0.9226], ["O", 0.6058, 0.4508, 0.7737], ["O", 0.4988, 0.9902, 0.9677], ["O", 0.6913, 0.8812, 0.6928], ["O", 0.8678, 0.3603, 0.6273], ["O", 0.0012, 0.9828, 0.9672], ["O", 0.3512, 0.3932, 0.6835], ["O", 0.0205, 0.8474, 0.7194], ["O", 0.5052, 0.3716, 0.9235], ["O", 0.5013, 0.4735, 0.5834], ["Nb", 0.5177, 0.3422, 0.6091], ["O", 0.6624, 0.1564, 0.916], ["O", 0.1835, 0.862, 0.5825], ["Nb", 0.267, 0.8434, 0.862], ["O", 0.2773, 0.5978, 0.6761], ["O", 0.8447, 0.6548, 0.5826], ["O", 0.7307, 0.7013, 0.8061], ["O", 0.6509, 0.931, 0.6333], ["Nb", 0.3171, 0.9913, 0.6089], ["Nb", 0.1186, 0.9561, 0.6677], ["O", 0.2371, 0.855, 0.7703], ["O", 0.4809, 0.9754, 0.5842], ["O", 0.6888, 0.8498, 0.9671], ["Nb", 0.6834, 0.4923, 0.94], ["O", 0.3233, 0.6793, 0.9671], ["O", 0.8984, 0.5922, 0.8058], ["O", 0.8056, 0.9788, 0.9221], ["O", 0.9696, 0.9791, 0.583], ["O", 0.3853, 0.3622, 0.6311], ["O", 0.9886, 0.4812, 0.5836], ["Nb", 0.4018, 0.3084, 0.7664], ["O", 0.5147, 0.2467, 0.8769], ["O", 0.3239, 0.9782, 0.9259], ["O", 0.2695, 0.1004, 0.6851], ["O", 0.011, 0.6691, 0.6284], ["O", 0.1782, 0.001, 0.6312], ["O", 0.4626, 0.9095, 0.6812]]}, "definitions": "The barrier for holes is the channel's valence edge less the insulator's, and that for electrons is the insulator's conduction edge less the channel's. By our own rule, the glass's valence edge passes over one filled level for every 20 anions, which in oxides usually puts it 0.2 to 0.7 eV under the highest, and with nitrogen can put it further. Its conduction edge passes over up to as many empty levels that are spread over fewer than ten atoms.", "run_times": ["r²SCAN and HSE06 on the channel's crystal (8 atoms): 8 s on 16 vCPUs (Intel Xeon).", "melt, quench and vibrations of the glass with PET-MAD, 6 runs (102 atoms): 1,402 to 2,180 s each on 4 vCPUs (AMD EPYC).", "r²SCAN relaxation of the glass in the DFT code, 6 runs (102 atoms): 174 to 1,583 s each on 16 vCPUs (AMD EPYC, Intel Xeon).", "levels of the glass in the DFT code, once with HSE06 and twice with dielectric-dependent PBE0, 6 runs (102 atoms): 289 to 652 s each on 16 vCPUs (AMD EPYC, Intel Xeon).", "melt and quench of the insulator on the channel with PET-MAD, 10 runs (275 atoms): 995 to 2,035 s each on 16 vCPUs (AMD EPYC).", "r²SCAN relaxation of the stack in the DFT code, 10 runs (371 atoms): 245 to 726 s each on 16 vCPUs (AMD EPYC, Intel Xeon)."]}